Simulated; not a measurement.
{"material": "A free film of non-polar orthorhombic (Pbcn) Hf0.5Zr0.5O2 with (100) faces, 6 layers of cations thick, at -1.5% biaxial strain, bare", "series": ["A free film of non-polar orthorhombic (Pbcn) Hf0.5Zr0.5O2 with (100) faces, 6 layers of cations thick, bare. What changes is the strain.", "A free film of Hf0.5Zr0.5O2 with faces that come from the fluorite cube's {100}, 6 layers of cations thick, at -1.5% biaxial strain, bare. What changes is the phase and its face.", "A free film of a compound in the phase non-polar orthorhombic (Pbcn) with (100) faces, 6 layers of cations thick, at -1.5% biaxial strain, bare. What changes is the compound."], "method": "Plane-wave PAW DFT in VASP 6.6.1, with static nuclei and a 600 eV cutoff, on a neutral periodic film of Hf6Zr6O24 with 14 Å of vacuum and a dipole correction. It was cut from the crystal's r²SCAN+rVV10 structure (indexed on a cell of 4.949, 5.694 and 5.209 Å at 90.0°, 90.0° and 90.0°), with a face of 5.131 × 5.609 Å at 90.0°. Hf and Zr fill alternate planes, which cross the film. Energies are on a 2×2 k-mesh that is shifted off Γ. Levels are on a 2×2 one with Γ, which can miss a band's edge, and so are HSE06's energies, as differences from r²SCAN+rVV10's. One-shot HSE06 is HSE06's energy and levels on r²SCAN+rVV10's orbitals, without self-consistency. There is no vibrational energy, substrate or electrode. The learned potential PET-MAD, with an electrostatic term of ours, relaxed 187 arrangements of a face on 1 cut between the layers of cations, with the inside held, and then 30 whole films. It also relaxed 25 starts made from the forms that like films take at another thickness or strain, in a smaller cell or in a like compound, or from its own with Hf and Zr exchanged. This film comes from such a start. With steps from PET-MAD, r²SCAN+rVV10 relaxed 7 structures, and this is the lowest that keeps the phase. The others ended +0.09, +0.10, -1.62, -1.62, -1.64 and -1.78 eV from it. No larger cell was searched, and no other phase unless this film or a like one fell into it. Every atom was free, with no symmetry. The other functionals' values are single points on that structure and on its crystal's. By our own marks, a film keeps its phase if at most a twentieth of its middle layers' bonds break, as few are new, and as vectors they lie within 0.35 Å of the crystal's on average. A bond that moves by over 1.2 Å counts as broken.", "known_errors": ["r²SCAN+rVV10's bare surface energies, as means over Wulff shapes, against 17 measured on oxides, nearly all by calorimetry on powders: 28% off on average (our mark is 25%), and 7 are too large in size; the changes between them are 79% off (mark 50%), and 37 of 49 go the right way. This missed our marks. The measurements disagree too: monoclinic ZrO2 has 3.45 J/m² by its heat of solution (Radha et al., 2009), and 1.93 by that of adsorbing water (Drazin and Castro, 2015).", "r²SCAN+rVV10's shifts of the outer atoms, against 18 from diffraction on TiO2, Al2O3, MgO and ZnO: 64% off on average (our mark is 40%), and 12 are too large in size; 16 of 18 have the right sign. This missed our marks.", "The crystals' ionisation energies in HSE06, one-shot or self-consistent, against 9 from photoemission on oxides and GaN: 7% off on average (our mark is 10%), and 3 are too large in size; the changes between them are 71% off (mark 50%), and 24 of 27 go the right way. This missed our marks.", "A search with twice the effort, from another seed, found a lower form, by over 0.02 J/m², in 0 of 40 bare films that keep their phase. The largest gain was 0.00 J/m², or 0% of their mean surface energy.", "The records give the forms so found, but a film with no such start may have missed as much.", "In PBEsol, Quantum ESPRESSO's energies for each area differ from VASP's by 1.1% on average, in 82 of our bare films.", "On average over the 306 of our bare Hf0.5Zr0.5O2 films that had both, one-shot HSE06 differs from self-consistent HSE06 by 0.2% in the energy for each area, +0.05 eV (+0.6%) in the ionisation energy and +0.13 eV (+2.4%) in the gap."], "doubts": ["Some of these results are doubtful; see the notes after them."], "thickness_at_the_crystal's_density_nm": 1.51, "energies": {"about": "The film's energy over that of its crystal under the same strain, for the area of its two faces, so it's their mean.", "excess_energy_J_per_m2": {"r²SCAN+rVV10": 2.29, "r²SCAN": 2.108, "PBEsol": 1.901, "LDA": 2.108, "one-shot HSE06": 2.102, "HSE06": 2.094, "spread_as_percent_of_the_main_value": 17}, "the_compound's_usual_phase": "monoclinic (P2₁/c)", "the_film's_energy_over_that_phase's_crystal_meV_per_cation": {"r²SCAN+rVV10": 824.5, "r²SCAN": 751.8, "PBEsol": 721.7, "LDA": 820.2, "one-shot HSE06": 726.5, "HSE06": 725.7}, "its_own_crystal's_part_of_that_meV_per_cation": {"r²SCAN+rVV10": 138.9, "r²SCAN": 120.8, "PBEsol": 152.6, "LDA": 189.2, "one-shot HSE06": 97.2, "HSE06": 98.9}}, "r²SCAN+rVV10_stress": {"about": "The film's stress beyond its crystal's, as the mean of its two faces. It's positive where a face would shrink, and x is along the cell's first axis.", "excess_stress_N_per_m": {"xx": 2.69, "yy": 11.62, "xy": 0.05}, "the_crystal's_own_GPa": {"xx": -2.63, "yy": -1.08, "xy": 0.0}}, "levels_eV": {"the_top's_vacuum_over_the_bottom's": {"r²SCAN+rVV10": 0.0, "r²SCAN": 0.0, "PBEsol": 0.0, "LDA": 0.0, "HSE06": 0.0}, "about_the_edges": "Against the vacuum beside each face. The film's own edges are its last filled and first empty levels, wherever in the film they lie. The crystal's edges are those of the bulk, placed by the mean potential at the middle layers' cations, so they leave out surface states and confinement.", "the_film's_own_edges": {"r²SCAN+rVV10": {"top": {"ionisation_energy": 7.26, "electron_affinity": 3.25}, "bottom": {"ionisation_energy": 7.26, "electron_affinity": 3.25}, "gap": 4.01}, "one-shot HSE06": {"top": {"ionisation_energy": 7.99, "electron_affinity": 2.82}, "bottom": {"ionisation_energy": 7.99, "electron_affinity": 2.82}, "gap": 5.17}, "HSE06": {"top": {"ionisation_energy": 7.97, "electron_affinity": 2.91}, "bottom": {"ionisation_energy": 7.97, "electron_affinity": 2.91}, "gap": 5.06}}, "the_crystal's_edges": {"r²SCAN+rVV10": {"top": {"ionisation_energy": 8.24, "electron_affinity": 2.99}, "bottom": {"ionisation_energy": 8.24, "electron_affinity": 2.99}, "gap": 5.25}, "one-shot HSE06": {"top": {"ionisation_energy": 9.0, "electron_affinity": 2.51}, "bottom": {"ionisation_energy": 9.0, "electron_affinity": 2.51}, "gap": 6.5}, "HSE06": {"top": {"ionisation_energy": 9.03, "electron_affinity": 2.61}, "bottom": {"ionisation_energy": 9.03, "electron_affinity": 2.61}, "gap": 6.41}}}, "r²SCAN+rVV10_structure": {"about": "Coordinations are Hoppe's effective ones, with their weighted bond lengths. An anion's charge is Bader's, with its hydrogens'. A face's anions are those down to 1.2 Å under its outer layer of cations.", "space_group_within_0.05_A": "Pc", "its_cut_leaves_two_like_faces": true, "the_crystal": {"coordination": 5.8, "bond_A": 2.085, "bader_charge_e": 2.68, "anions": ["8 O on 3 cations at 2.10 Å, -1.34 e"]}, "layers_of_cations_from_the_top": {"coordination": [4.8, 6.4, 6.0, 6.0, 6.4, 4.8], "bond_A": [2.061, 2.149, 2.118, 2.118, 2.149, 2.061], "bader_charge_e": [2.56, 2.66, 2.68, 2.68, 2.66, 2.56]}, "spacings_between_them_A": [2.203, 2.609, 2.36, 2.609, 2.203], "their_changes_from_the_crystal's_percent": [-12.2, 4.0, -5.9, 4.0, -12.2], "each_face's_anions_and_any_foreign_ones_inside": {"top": ["2 O on 2 cations at 1.97 Å, -1.20 e", "1 O on 3 cations at 2.19 Å, -1.37 e", "1 O on 4 cations at 2.28 Å, -1.39 e"], "bottom": ["2 O on 2 cations at 1.97 Å, -1.20 e", "1 O on 3 cations at 2.19 Å, -1.37 e", "1 O on 4 cations at 2.28 Å, -1.39 e"]}, "cell_A": [[5.131, 0.0, 0.0], [0.0, 5.609, 0.0], [0.0, 0.0, 28.1]], "fractional_positions": {"O": "0.0454 0.5589 0.7507; 0.5441 0.4285 0.7497; 0.9889 0.9858 0.6848; 0.4829 0.0282 0.6836; 0.9628 0.4878 0.6642; 0.4595 0.5231 0.6641; 0.5936 0.8853 0.5993; 0.0970 0.1170 0.5985; 0.1059 0.6239 0.5769; 0.6027 0.3801 0.5764; 0.4671 0.0576 0.5037; 0.9693 0.9454 0.5028; 0.9693 0.4454 0.4972; 0.4671 0.5576 0.4963; 0.6027 0.8801 0.4236; 0.1059 0.1239 0.4231; 0.0970 0.6170 0.4015; 0.5936 0.3853 0.4007; 0.4595 0.0231 0.3359; 0.9628 0.9877 0.3358; 0.4829 0.5281 0.3163; 0.9889 0.4858 0.3152; 0.5440 0.9285 0.2503; 0.0454 0.0589 0.2493", "Zr": "0.7476 0.6735 0.7152; 0.7368 0.2022 0.6347; 0.7483 0.7067 0.5418; 0.7483 0.2067 0.4582; 0.7368 0.7022 0.3653; 0.7476 0.1735 0.2848", "Hf": "0.2457 0.3236 0.7112; 0.2373 0.8074 0.6350; 0.2504 0.3057 0.5422; 0.2504 0.8056 0.4578; 0.2372 0.3073 0.3650; 0.2457 0.8235 0.2888"}}, "notes_on_the_results": {"doubts": ["Any faces with which it leaves its phase are passed over, so its faces needn't be those that it has at other thicknesses.", "It may be partway to the polar orthorhombic (Pca2₁) phase, whose crystal, turned and evenly strained, fits its middle better than its own does: the atoms are a root-mean-square 0.14 Å off, against 0.24.", "No barrier towards the lower film was calculated, so this one may only rest on a shoulder on the way there."]}, "run_times": ["a crystal's r²SCAN+rVV10 relaxation in VASP, with steps from PET-MAD, 6 runs (12 to 24 atoms): 246 to 776 s each on 16 vCPUs (AMD EPYC, Intel Xeon).", "a search of the faces with the learned potential PET-MAD, 2 runs (36 atoms): 96 to 146 s each on 16 vCPUs (Intel Xeon).", "a film's r²SCAN+rVV10 relaxation in VASP, with steps from PET-MAD, 8 runs (36 atoms): 547 to 2,258 s each on 16 vCPUs (AMD EPYC, Intel Xeon).", "relaxations with the learned potential PET-MAD, 5 runs (36 atoms): 48 to 89 s each on 8 vCPUs (AMD EPYC, Intel Xeon).", "a film's single points in VASP, in r²SCAN+rVV10, r²SCAN, PBEsol and the LDA, with Bader's charges by critic2 (36 atoms): 717 s on 16 vCPUs (Intel Xeon).", "a film's one-shot HSE06 single point in VASP, after one in r²SCAN+rVV10 (36 atoms): 384 s on 16 vCPUs (AMD EPYC).", "a film's HSE06 single point in VASP, after one in r²SCAN+rVV10 (36 atoms): 1,465 s on 32 vCPUs (Intel Xeon).", "a crystal's single points in VASP, in r²SCAN+rVV10, r²SCAN, PBEsol and the LDA, with Bader's charges by critic2, 2 runs (12 atoms): 157 to 195 s each on 8 vCPUs (AMD EPYC, Intel Xeon).", "a crystal's one-shot HSE06 single point in VASP, after one in r²SCAN+rVV10, 4 runs (12 atoms): 107 to 210 s each on 8 vCPUs (AMD EPYC, Intel Xeon).", "a crystal's HSE06 single point in VASP, after one in r²SCAN+rVV10, 2 runs (12 atoms): 594 to 754 s each on 16 vCPUs (AMD EPYC, Intel Xeon).", "a crystal's single points in VASP, in r²SCAN+rVV10, r²SCAN, PBEsol and the LDA, with Bader's charges by critic2, 2 runs (12 atoms): 199 to 322 s each on 16 vCPUs (AMD EPYC, Intel Xeon).", "a crystal's HSE06 single point in VASP, after one in r²SCAN+rVV10, 2 runs (12 atoms): 631 to 929 s each on 32 vCPUs (AMD EPYC, Intel Xeon)."]}